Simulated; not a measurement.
{"material": "amorphous SiO₂/largely crystalline HfO₂ with an oxide layer of 75% Zr and 25% P", "family": "dipole layers between amorphous silica and largely crystalline hafnia", "design": {"dopant": "P", "codopant": "Zr", "share": 75}, "added_cations_1e14_per_cm2": {"P": 1.81, "Zr": 5.44}, "method": "Learned potentials made this structure. NEP89 quenched the two films, and PET-MAD relaxed them, and then, with every mass set to 25 u, melted the middle of the stack at 5000 K, held it at 3200 K for 4.5 ps, cooled it to 1400 K in 9 ps and then to 100 K, and relaxed it. r²SCAN at 500 eV (PAW, Γ point, dipole correction) then relaxed it for up to 12 steps, towards 0.12 eV/Å. Atoms tagged 0 stayed where the potentials put them, and those tagged 2 moved as one body. The undoped stacks' and crystalline oxides' values were calculated beforehand in the DFT code, with the same PAW files. A threshold shift is the vacuum step of a blank, which is the same stack with a layer of HfO₂, less this stack's. In trials with P alone, no chain of bonds joined the silica to the hafnia in 3 of 16 cells. The shift of such a cell is that of two separate faces with the oxide between them, and not of a bonded gate stack.", "check_against_measurements": "This method missed its check: for six elements, differences between mean shifts were 0.32 V off, where 0.25 was allowed and predicting no change gives 0.44. That supports a large change's direction, and not its size. The other quantities are unchecked. No measured shift was compared for P. No measured shift was compared for Zr.", "limits": "There is no silicon channel, gate metal or fixed charge, and the layer was put at the interface by hand. The potentials have no explicit long-range electrostatics. PET-MAD's energies favour large dipoles more than r²SCAN's do, so it probably exaggerates differences between layers. The slab's free faces can set its gap. The melt's height is fixed by an assumed volume for each oxide, which the added thickness mostly repeats.", "note": "This is one small glass. Its step scatters from glass to glass by 0.6 to 1.2 V, depending on the layer, so only the mean of many is a prediction. A state's shares are as the DFT code divides it among the atoms, and another division would give other shares.", "zero_of_the_shifts": "The blank only adds HfO₂ to HfO₂, which should shift nothing, yet its vacuum step lies 0.26 ± 0.05 V from that of the stack with no layer, for an unknown cause. So the zero of these shifts is unsure by about that much, and those from the blank were mostly more negative than the measured ones. This layer's mean shift is negative from the blank and positive from the stack with no layer, so the calculation doesn't show which way it moves a threshold.", "threshold_shift_of_all_cells_V": {"mean": -0.114, "standard_error": 0.075, "cells": 125, "mean_from_the_stack_with_no_layer": 0.138}, "r2SCAN": {"vacuum_step_hafnia_less_silica_eV": -1.874, "slab_gap_eV": 4.123, "highest_filled_state_shares": {"Si": 0.0, "O": 0.95, "Hf": 0.03, "Zr": 0.01, "P": 0.0}, "lowest_empty_state_shares": {"Si": 0.01, "O": 0.29, "Hf": 0.04, "Zr": 0.66, "P": 0.0}, "threshold_shift_V": 0.258, "largest_force_left_eV_per_angstrom": 0.098, "dopants": {"P": {"effective_coordination_number": 3.95, "oxygen_bond_angstrom": 1.545, "share_of_its_oxygens_on_Si": 0.12, "share_of_its_oxygens_on_Hf": 0.38}, "Zr": {"effective_coordination_number": 4.83, "oxygen_bond_angstrom": 2.059, "share_of_its_oxygens_on_Si": 0.2, "share_of_its_oxygens_on_Hf": 0.6}}, "Si_O_Si_bridges": 44, "oxygens_on_one_Si": 8, "O_O_bonds": 0}, "structure_from_the_learned_potentials": {"cell_angstrom": [10.5, 10.5, 29.0], "elements": "Si O Si O O O O O O Si O O O O Si Si O Si O Si O O O O Si O Si Si O O Si O O Si Si Si O O O Si O Si O O O Si Si Si Si O O O O O O O O O O O Si Si O O Si O O Si O O O O Hf O O O O O O O O O O O Hf Hf Hf O Hf O O O O O Hf Hf O O Hf O Hf O O O Hf O O O O Hf Hf O O Hf O O O O Hf Hf O O Hf Hf O O Hf O O Hf O O O Hf Hf O O O Hf O Hf O Hf O O Zr Zr O O Zr O O O O O Zr O O P Zr O O Zr O O O P O O", "tags": "1110101011001010111000011000011000001001101011011110011011100010000111001111212221121112122211122121222212112221222121112112111221111221122122221111111111111111111111111", "positions_angstrom": [[4.901, 9.442, 11.319], [10.154, 1.307, 10.05], [3.56, 8.712, 14.02], [9.895, 1.526, 5.952], [5.762, 4.392, 11.882], [2.95, 8.216, 5.23], [4.094, 8.65, 12.489], [3.954, 6.67, 8.655], [8.044, 2.814, 11.073], [9.251, 1.703, 11.358], [7.539, 0.433, 5.184], [5.524, 9.154, 5.155], [3.102, 5.279, 11.376], [8.316, 4.594, 7.596], [7.866, 9.595, 11.267], [4.426, 3.384, 8.478], [3.657, 2.827, 12.293], [7.003, 5.254, 8.459], [2.123, 1.995, 10.302], [0.412, 2.685, 6.495], [1.203, 8.597, 7.142], [1.874, 0.763, 8.12], [1.94, 2.366, 6.079], [8.097, 5.648, 16.163], [10.431, 8.14, 11.156], [10.326, 4.081, 5.93], [7.068, 9.426, 5.626], [8.041, 10.284, 8.225], [0.317, 2.795, 8.124], [5.052, 8.632, 9.913], [3.616, 1.924, 10.936], [9.375, 7.399, 7.176], [2.1, 6.208, 6.725], [9.219, 7.242, 5.558], [4.06, 9.236, 5.885], [2.875, 1.327, 6.93], [10.162, 2.243, 12.572], [3.12, 4.274, 8.15], [8.546, 5.795, 5.233], [7.312, 4.253, 11.387], [6.407, 9.486, 11.925], [1.636, 7.568, 5.952], [0.081, 8.246, 9.528], [5.764, 4.244, 8.125], [7.445, 5.147, 10.036], [4.156, 4.397, 12.33], [8.265, 1.59, 6.061], [5.048, 7.818, 8.501], [1.552, 5.546, 10.885], [4.59, 2.804, 9.966], [7.609, 10.007, 9.715], [0.289, 7.352, 5.025], [3.415, 0.221, 5.886], [0.644, 4.26, 11.199], [6.418, 6.828, 8.238], [9.588, 9.929, 7.889], [0.614, 9.211, 12.144], [4.204, 0.412, 11.105], [8.578, 0.365, 11.93], [7.849, 1.303, 7.64], [10.303, 8.498, 7.939], [2.657, 5.803, 8.199], [1.522, 5.918, 9.317], [7.112, 9.356, 7.258], [8.732, 4.411, 6.052], [4.313, 8.902, 7.436], [8.168, 8.371, 5.024], [0.983, 1.71, 9.17], [0.904, 1.648, 16.567], [0.641, 6.717, 11.6], [4.19, 2.051, 7.576], [7.878, 3.098, 5.559], [4.193, 9.895, 18.734], [3.479, 4.148, 16.363], [0.702, 6.239, 20.191], [7.471, 8.404, 19.701], [0.751, 4.265, 23.975], [9.89, 0.217, 14.584], [4.253, 4.265, 23.975], [0.752, 9.514, 23.976], [9.504, 1.856, 21.966], [4.369, 0.593, 20.37], [4.826, 1.714, 16.289], [7.753, 9.513, 23.975], [7.819, 9.804, 18.232], [2.658, 5.582, 15.087], [5.983, 7.04, 19.828], [4.254, 9.514, 23.975], [2.625, 7.311, 19.954], [6.003, 9.831, 22.156], [6.001, 1.858, 21.966], [9.504, 9.831, 22.155], [7.784, 5.902, 20.268], [1.992, 9.028, 19.317], [9.349, 1.97, 19.77], [2.502, 8.363, 23.546], [4.249, 7.074, 23.913], [4.867, 8.542, 15.095], [9.504, 3.114, 23.548], [1.368, 4.488, 14.078], [4.253, 5.699, 22.445], [7.755, 4.264, 23.976], [7.755, 7.072, 23.916], [4.254, 1.824, 23.922], [0.783, 5.091, 18.304], [2.502, 4.583, 22.157], [2.751, 0.649, 18.108], [0.844, 5.808, 16.459], [9.504, 4.578, 22.153], [6.003, 3.114, 23.549], [9.504, 8.363, 23.547], [6.283, 2.777, 14.498], [0.753, 7.072, 23.92], [4.254, 0.452, 22.45], [2.497, 7.109, 21.962], [4.26, 5.814, 20.28], [0.754, 1.823, 23.921], [7.815, 0.696, 20.26], [9.31, 7.386, 19.932], [0.818, 10.257, 18.221], [2.505, 1.861, 21.967], [7.342, 1.131, 16.093], [5.916, 1.834, 19.823], [2.503, 3.116, 23.55], [6.003, 0.328, 18.418], [2.58, 6.145, 18.378], [9.483, 1.516, 15.874], [6.004, 4.581, 22.157], [6.004, 7.107, 21.964], [4.144, 4.84, 18.183], [4.419, 8.34, 19.996], [6.034, 5.631, 18.358], [4.7, 3.047, 18.8], [7.754, 0.449, 22.448], [0.752, 5.701, 22.446], [9.776, 3.669, 18.577], [9.165, 3.318, 14.933], [7.753, 1.822, 23.918], [0.754, 0.451, 22.449], [9.783, 9.032, 18.992], [7.755, 5.698, 22.446], [9.506, 7.106, 21.964], [6.003, 8.364, 23.545], [2.504, 9.835, 22.158], [9.268, 0.839, 17.914], [0.687, 9.263, 14.178], [10.335, 4.117, 12.986], [8.184, 4.778, 12.753], [9.411, 6.267, 18.263], [9.728, 7.424, 16.309], [5.671, 8.305, 17.631], [8.793, 8.267, 11.392], [4.335, 6.493, 16.424], [8.214, 8.682, 16.73], [3.396, 8.783, 17.081], [2.76, 2.299, 17.017], [0.457, 0.842, 20.015], [6.766, 3.469, 16.717], [6.217, 2.177, 15.927], [7.881, 4.726, 18.238], [10.065, 7.587, 14.424], [2.536, 7.475, 14.34], [7.529, 4.408, 14.774], [7.484, 3.158, 19.487], [2.619, 9.985, 14.294], [0.505, 9.047, 16.535], [4.59, 8.002, 16.552], [4.118, 5.056, 13.79], [2.103, 3.58, 18.413]]}, "structure_after_r2SCAN": {"cell_angstrom": [10.5, 10.5, 29.0], "elements": "Si O Si O O O O O O Si O O O O Si Si O Si O Si O O O O Si O Si Si O O Si O O Si Si Si O O O Si O Si O O O Si Si Si Si O O O O O O O O O O O Si Si O O Si O O Si O O O O Hf O O O O O O O O O O O Hf Hf Hf O Hf O O O O O Hf Hf O O Hf O Hf O O O Hf O O O O Hf Hf O O Hf O O O O Hf Hf O O Hf Hf O O Hf O O Hf O O O Hf Hf O O O Hf O Hf O Hf O O Zr Zr O O Zr O O O O O Zr O O P Zr O O Zr O O O P O O", "tags": "1110101011001010111000011000011000001001101011011110011011100010000111001111212221121112122211122121222212112221222121112112111221111221122122221111111111111111111111111", "positions_angstrom": [[4.891, 9.445, 11.239], [10.141, 1.286, 10.027], [3.431, 8.758, 13.828], [9.895, 1.526, 5.952], [5.729, 4.406, 11.84], [2.95, 8.216, 5.23], [3.99, 8.643, 12.318], [3.954, 6.67, 8.655], [8.038, 2.85, 11.037], [9.226, 1.705, 11.315], [7.539, 0.433, 5.184], [5.524, 9.154, 5.155], [3.029, 5.214, 11.31], [8.316, 4.594, 7.596], [7.83, 9.596, 11.259], [4.426, 3.384, 8.478], [3.652, 2.811, 12.29], [6.994, 5.266, 8.408], [2.11, 2.006, 10.299], [0.412, 2.685, 6.495], [1.203, 8.597, 7.142], [1.874, 0.763, 8.12], [1.94, 2.366, 6.079], [7.878, 5.7, 15.943], [10.397, 8.144, 11.134], [10.326, 4.081, 5.93], [7.068, 9.426, 5.626], [8.041, 10.284, 8.225], [0.317, 2.795, 8.124], [5.103, 8.632, 9.856], [3.606, 1.926, 10.921], [9.375, 7.399, 7.176], [2.1, 6.208, 6.725], [9.219, 7.242, 5.558], [4.06, 9.236, 5.885], [2.875, 1.327, 6.93], [10.15, 2.236, 12.524], [3.12, 4.274, 8.15], [8.546, 5.795, 5.233], [7.271, 4.283, 11.302], [6.367, 9.476, 11.915], [1.636, 7.568, 5.952], [0.053, 8.233, 9.516], [5.764, 4.244, 8.125], [7.416, 5.194, 9.984], [4.11, 4.391, 12.272], [8.265, 1.59, 6.061], [5.053, 7.806, 8.461], [1.483, 5.543, 10.837], [4.585, 2.818, 9.968], [7.588, 10.005, 9.706], [0.289, 7.352, 5.025], [3.415, 0.221, 5.886], [0.507, 4.291, 11.083], [6.409, 6.824, 8.151], [9.588, 9.929, 7.889], [0.574, 9.275, 12.047], [4.216, 0.423, 11.041], [8.51, 0.397, 11.895], [7.849, 1.303, 7.64], [10.303, 8.498, 7.939], [2.657, 5.803, 8.199], [1.497, 5.949, 9.281], [7.112, 9.356, 7.258], [8.732, 4.411, 6.052], [4.313, 8.902, 7.436], [8.168, 8.371, 5.024], [0.976, 1.708, 9.164], [0.703, 1.716, 16.348], [0.64, 6.743, 11.583], [4.19, 2.051, 7.576], [7.878, 3.098, 5.559], [3.971, 9.96, 18.493], [3.291, 4.209, 16.169], [0.467, 6.294, 19.937], [7.25, 8.455, 19.429], [0.5, 4.343, 23.71], [9.726, 0.259, 14.439], [4.002, 4.343, 23.711], [0.501, 9.592, 23.711], [9.253, 1.934, 21.701], [4.132, 0.658, 20.112], [4.624, 1.771, 16.027], [7.502, 9.591, 23.71], [7.59, 9.855, 17.956], [2.517, 5.651, 14.906], [5.762, 7.108, 19.566], [4.003, 9.591, 23.711], [2.386, 7.37, 19.686], [5.752, 9.909, 21.891], [5.75, 1.936, 21.702], [9.253, 9.908, 21.89], [7.557, 5.967, 20.019], [1.77, 9.089, 19.061], [9.102, 2.024, 19.511], [2.251, 8.441, 23.282], [3.998, 7.151, 23.648], [4.75, 8.571, 14.88], [9.253, 3.192, 23.284], [1.283, 4.513, 13.904], [4.002, 5.776, 22.181], [7.504, 4.342, 23.712], [7.504, 7.15, 23.651], [4.003, 1.902, 23.658], [0.556, 5.145, 18.055], [2.251, 4.66, 21.892], [2.528, 0.699, 17.867], [0.626, 5.853, 16.215], [9.253, 4.656, 21.888], [5.752, 3.191, 23.284], [9.253, 8.44, 23.282], [6.122, 2.804, 14.253], [0.502, 7.15, 23.655], [4.003, 0.529, 22.185], [2.246, 7.187, 21.697], [4.018, 5.875, 20.021], [0.503, 1.901, 23.657], [7.57, 0.754, 20.008], [9.078, 7.444, 19.667], [0.595, 10.327, 17.99], [2.254, 1.939, 21.703], [7.143, 1.177, 15.876], [5.686, 1.889, 19.56], [2.252, 3.193, 23.286], [5.771, 0.392, 18.164], [2.346, 6.214, 18.106], [9.284, 1.605, 15.653], [5.753, 4.659, 21.893], [5.753, 7.184, 21.699], [3.923, 4.898, 17.984], [4.186, 8.387, 19.727], [5.818, 5.669, 18.139], [4.44, 3.07, 18.538], [7.503, 0.526, 22.184], [0.501, 5.778, 22.181], [9.538, 3.722, 18.323], [8.95, 3.399, 14.735], [7.502, 1.9, 23.653], [0.503, 0.529, 22.184], [9.555, 9.098, 18.747], [7.504, 5.776, 22.182], [9.255, 7.184, 21.699], [5.752, 8.441, 23.281], [2.253, 9.912, 21.894], [9.049, 0.901, 17.673], [0.585, 9.35, 14.076], [10.212, 4.129, 12.876], [8.126, 4.886, 12.62], [9.193, 6.319, 18.01], [9.526, 7.46, 16.06], [5.524, 8.358, 17.401], [8.759, 8.272, 11.382], [4.169, 6.555, 16.23], [8.042, 8.749, 16.467], [3.241, 8.848, 16.826], [2.568, 2.363, 16.802], [0.217, 0.908, 19.783], [6.552, 3.519, 16.477], [6.022, 2.221, 15.686], [7.661, 4.776, 17.982], [9.928, 7.669, 14.206], [2.393, 7.541, 14.16], [7.29, 4.489, 14.532], [7.249, 3.209, 19.235], [2.529, 10.053, 14.112], [0.349, 9.067, 16.333], [4.442, 8.056, 16.33], [4.066, 5.121, 13.701], [1.876, 3.648, 18.182]]}, "run_times": ["melt and quench of 2 cells with the learned potential PET-MAD, 64 runs (169 atoms): 2,249 to 5,240 s each on 4 vCPUs (AMD EPYC, Intel Xeon).", "r²SCAN relaxation, 126 runs (169 atoms): 118 to 813 s each on 16 vCPUs (AMD EPYC, Intel Xeon).", "HSE06 single point, 3 runs (169 atoms): 500 to 731 s each on 16 vCPUs (AMD EPYC)."]}